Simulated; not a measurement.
{"material": "amorphous Nd₀.₉La₀.₁O₁.₅ on 4H-SiC", "family": "amorphous insulators on GaN and silicon carbide", "design": {"channel": "4H-SiC", "host": "Nd", "guest": "La", "share": 0.1, "nitrogen": 0}, "what": "one periodic stack of partly crystallised Nd₀.₉La₀.₁O₁.₅ and 4H-SiC(0001), with two interfaces", "formula": "La3Nd31C120H24O63Si120", "method": "Quenched from the melt with the learned potential PET-MAD, and partly relaxed in r²SCAN (our DFT code) with the channel's inner planes held. The barriers use this stack's line-up, HSE06 edges for the channel, and dielectric-dependent PBE0 edges for the vibrating glass. The channel is two mirrored halves, whose backs are capped with hydrogen and face each other across a gap.", "check_against_measurements": {"summary": "Barriers for holes were compared with 18 photoemission values from three groups, mostly of simple oxides on GaN. A change of insulator within one group's values was 0.63 eV off, against 1.03 eV for predicting no change, but among the metal oxides alone it was hardly better than predicting no change. Barriers for electrons failed the same check (1.6 eV off, no better than no change), and oxynitrides, the interface's own dipole and the other properties are unchecked.", "properties": {"barrier for holes": {"bar": "missed, with an error in a change of 0.63 eV, where 0.5 was allowed and predicting no change gives 1.03", "least_change_taken_as_resolved": "0.65 eV"}}, "failed": {"barrier for electrons": "an error in a change of 1.63 eV, against a bar of 0.50 and 1.60 for predicting no change"}}, "known_limit": "Against 12 measured cases on GaN and SiC, ten of this method's conduction edges were within about 0.8 eV, as often high as low. MgO's was about 3 eV too low, and that of an oxide of Al and Ti 1.5 eV too high. So a change in the barrier for electrons between insulators was no better than predicting none. Where our DFT code holds a lanthanide's 4f shell in the core, it uses pslibrary's PAW files with an added f projector. That projector was set by agreement with VASP, so a repeat in VASP isn't wholly independent.", "caveats": ["The learned potential treated Nd as La. DFT has Nd with its 4f shell in the core, so the edges leave out any 4f levels.", "By our own rule, a cell is partly crystallised if its cations' strongest Bragg peak is over half a perfect crystal's. Glassy ones have 0.15 to 0.4 of it, and some lie between.", "The hybrid's gaps of these glasses can miss those of real films by about 2 eV either way. Silica's is 9.9 eV against a measured 8.9 (Afanas'ev and Stesmans, 2000), and MgO's barriers on GaN are 2.3 eV for holes and 0.1 for electrons, against a measured 1.2 and 2.8 (Supardan and colleagues, 2019)."], "caution": "Some of these results are doubtful; see the notes after them.", "quench_ps": 13.8, "partly_crystallised": true, "strongest_bragg_peak_of_the_cations": 0.592, "barriers_ev": {"electrons": -0.314, "holes": 2.12}, "r2scan_gap_at_one_k_point_ev": 1.494, "largest_force_left_ev_angstrom": 0.057, "structure_from_learned_potential": {"lattice_angstrom": [[9.228, 5.328, 0.0], [-9.228, 5.328, 0.0], [0.0, 0.0, 46.423]], "sites_fractional": [["Si", 0.0024, 0.5035, 0.5904], ["Si", 0.1685, 0.8348, 0.5925], ["Si", 0.9985, 0.001, 0.5924], ["Si", 0.1683, 0.3401, 0.5887], ["Si", 0.3404, 0.6683, 0.5901], ["Si", 0.3285, 0.1692, 0.591], ["Si", 0.4989, 0.5001, 0.5859], ["Si", 0.6667, 0.8331, 0.5902], ["Si", 0.5013, 0.9999, 0.5912], ["Si", 0.6627, 0.3333, 0.5909], ["Si", 0.8297, 0.6635, 0.5919], ["Si", 0.8353, 0.1712, 0.5915], ["C", 0.1709, 0.6696, 0.5775], ["C", 0.3339, 0.0024, 0.578], ["C", 0.1634, 0.1678, 0.5769], ["C", 0.335, 0.5027, 0.5747], ["C", 0.5026, 0.836, 0.5764], ["C", 0.4973, 0.3318, 0.5762], ["C", 0.6678, 0.6679, 0.5762], ["C", 0.8333, 0.0021, 0.5777], ["C", 0.6668, 0.1678, 0.5775], ["C", 0.8322, 0.4995, 0.5772], ["C", 0.9992, 0.8328, 0.5785], ["C", 0.9989, 0.3357, 0.5764], ["Si", 0.1674, 0.6675, 0.5366], ["Si", 0.3332, 0.0002, 0.5369], ["Si", 0.1656, 0.1661, 0.5364], ["Si", 0.3337, 0.5005, 0.5349], ["Si", 0.5005, 0.8341, 0.5361], ["Si", 0.4994, 0.3327, 0.5357], ["Si", 0.6671, 0.6669, 0.5357], ["Si", 0.8336, 0.0007, 0.5367], ["Si", 0.6668, 0.1667, 0.5366], ["Si", 0.8333, 0.5, 0.5365], ["Si", 0.9999, 0.8332, 0.5372], ["Si", 0.9991, 0.3334, 0.5361], ["C", 0.1667, 0.5, 0.5226], ["C", 0.3333, 0.8333, 0.5226], ["C", 0.1667, 1.0, 0.5226], ["C", 0.3333, 0.3333, 0.5226], ["C", 0.5, 0.6667, 0.5226], ["C", 0.5, 0.1667, 0.5226], ["C", 0.6667, 0.5, 0.5226], ["C", 0.8333, 0.8333, 0.5226], ["C", 0.6667, 1.0, 0.5226], ["C", 0.8333, 0.3333, 0.5226], ["C", 0.0, 0.6667, 0.5226], ["C", 0.0, 0.1667, 0.5226], ["Si", 0.1667, 0.5, 0.4818], ["Si", 0.3333, 0.8333, 0.4818], ["Si", 0.1667, 1.0, 0.4818], ["Si", 0.3333, 0.3333, 0.4818], ["Si", 0.5, 0.6667, 0.4818], ["Si", 0.5, 0.1667, 0.4818], ["Si", 0.6667, 0.5, 0.4818], ["Si", 0.8333, 0.8333, 0.4818], ["Si", 0.6667, 1.0, 0.4818], ["Si", 0.8333, 0.3333, 0.4818], ["Si", 0.0, 0.6667, 0.4818], ["Si", 0.0, 0.1667, 0.4818], ["C", 0.1667, 0.6667, 0.4683], ["C", 0.3333, 0.0, 0.4683], ["C", 0.1667, 0.1667, 0.4683], ["C", 0.3333, 0.5, 0.4683], ["C", 0.5, 0.8333, 0.4683], ["C", 0.5, 0.3333, 0.4683], ["C", 0.6667, 0.6667, 0.4683], ["C", 0.8333, 0.0, 0.4683], ["C", 0.6667, 0.1667, 0.4683], ["C", 0.8333, 0.5, 0.4683], ["C", 0.0, 0.8333, 0.4683], ["C", 0.0, 0.3333, 0.4683], ["Si", 0.1667, 0.6667, 0.4276], ["Si", 0.3333, 0.0, 0.4276], ["Si", 0.1667, 0.1667, 0.4276], ["Si", 0.3333, 0.5, 0.4276], ["Si", 0.5, 0.8333, 0.4276], ["Si", 0.5, 0.3333, 0.4276], ["Si", 0.6667, 0.6667, 0.4276], ["Si", 0.8333, 0.0, 0.4276], ["Si", 0.6667, 0.1667, 0.4276], ["Si", 0.8333, 0.5, 0.4276], ["Si", 0.0, 0.8333, 0.4276], ["Si", 0.0, 0.3333, 0.4276], ["C", 1.0, 0.5, 0.4142], ["C", 0.1667, 0.8333, 0.4142], ["C", 0.0, 0.0, 0.4142], ["C", 0.1667, 0.3333, 0.4142], ["C", 0.3333, 0.6667, 0.4142], ["C", 0.3333, 0.1667, 0.4142], ["C", 0.5, 0.5, 0.4142], ["C", 0.6667, 0.8333, 0.4142], ["C", 0.5, 1.0, 0.4142], ["C", 0.6667, 0.3333, 0.4142], ["C", 0.8333, 0.6667, 0.4142], ["C", 0.8333, 0.1667, 0.4142], ["Si", 1.0, 0.5, 0.3734], ["Si", 0.1667, 0.8333, 0.3734], ["Si", 0.0, 0.0, 0.3734], ["Si", 0.1667, 0.3333, 0.3734], ["Si", 0.3333, 0.6667, 0.3734], ["Si", 0.3333, 0.1667, 0.3734], ["Si", 0.5, 0.5, 0.3734], ["Si", 0.6667, 0.8333, 0.3734], ["Si", 0.5, 1.0, 0.3734], ["Si", 0.6667, 0.3333, 0.3734], ["Si", 0.8333, 0.6667, 0.3734], ["Si", 0.8333, 0.1667, 0.3734], ["C", 0.1667, 0.6667, 0.3598], ["C", 0.3333, 0.0, 0.3598], ["C", 0.1667, 0.1667, 0.3598], ["C", 0.3333, 0.5, 0.3598], ["C", 0.5, 0.8333, 0.3598], ["C", 0.5, 0.3333, 0.3598], ["C", 0.6667, 0.6667, 0.3598], ["C", 0.8333, 0.0, 0.3598], ["C", 0.6667, 0.1667, 0.3598], ["C", 0.8333, 0.5, 0.3598], ["C", 0.0, 0.8333, 0.3598], ["C", 0.0, 0.3333, 0.3598], ["H", 0.1667, 0.6667, 0.3367], ["H", 0.3333, 0.0, 0.3367], ["H", 0.1667, 0.1667, 0.3367], ["H", 0.3333, 0.5, 0.3367], ["H", 0.5, 0.8333, 0.3367], ["H", 0.5, 0.3333, 0.3367], ["H", 0.6667, 0.6667, 0.3367], ["H", 0.8333, 0.0, 0.3367], ["H", 0.6667, 0.1667, 0.3367], ["H", 0.8333, 0.5, 0.3367], ["H", 0.0, 0.8333, 0.3367], ["H", 0.0, 0.3333, 0.3367], ["Si", 0.004, 0.5045, 0.9997], ["Si", 0.1682, 0.8349, 0.0006], ["Si", 0.0018, 0.0024, 0.9975], ["Si", 0.1662, 0.3343, 0.9984], ["Si", 0.3376, 0.6741, 0.9998], ["Si", 0.3354, 0.1609, 0.9996], ["Si", 0.4929, 0.4946, 0.9991], ["Si", 0.6686, 0.8355, 0.9984], ["Si", 0.5091, 0.0038, 0.001], ["Si", 0.6601, 0.3326, 0.0011], ["Si", 0.8307, 0.6651, 0.9993], ["Si", 0.8349, 0.1788, 0.001], ["C", 0.1687, 0.6693, 0.0136], ["C", 0.3369, 0.9984, 0.014], ["C", 0.1682, 0.167, 0.0118], ["C", 0.3313, 0.5019, 0.0126], ["C", 0.5048, 0.8354, 0.0137], ["C", 0.495, 0.332, 0.014], ["C", 0.6634, 0.6653, 0.0121], ["C", 0.8352, 0.0051, 0.0116], ["C", 0.668, 0.1714, 0.015], ["C", 0.8333, 0.5001, 0.0129], ["C", 0.9987, 0.8347, 0.0125], ["C", 0.0044, 0.3386, 0.0137], ["Si", 0.167, 0.6669, 0.0543], ["Si", 0.334, 0.9998, 0.0544], ["Si", 0.1667, 0.1667, 0.0534], ["Si", 0.3328, 0.5001, 0.0538], ["Si", 0.501, 0.8334, 0.0543], ["Si", 0.4987, 0.3331, 0.0544], ["Si", 0.6657, 0.6663, 0.0536], ["Si", 0.8337, 0.0007, 0.0534], ["Si", 0.6668, 0.1675, 0.0549], ["Si", 0.8335, 0.5001, 0.054], ["Si", 0.9996, 0.8338, 0.0537], ["Si", 0.0012, 0.3345, 0.0542], ["C", 0.1667, 0.5, 0.0677], ["C", 0.3333, 0.8333, 0.0677], ["C", 0.1667, 1.0, 0.0677], ["C", 0.3333, 0.3333, 0.0677], ["C", 0.5, 0.6667, 0.0677], ["C", 0.5, 0.1667, 0.0677], ["C", 0.6667, 0.5, 0.0677], ["C", 0.8333, 0.8333, 0.0677], ["C", 0.6667, 1.0, 0.0677], ["C", 0.8333, 0.3333, 0.0677], ["C", 0.0, 0.6667, 0.0677], ["C", 0.0, 0.1667, 0.0677], ["Si", 0.1667, 0.5, 0.1085], ["Si", 0.3333, 0.8333, 0.1085], ["Si", 0.1667, 1.0, 0.1085], ["Si", 0.3333, 0.3333, 0.1085], ["Si", 0.5, 0.6667, 0.1085], ["Si", 0.5, 0.1667, 0.1085], ["Si", 0.6667, 0.5, 0.1085], ["Si", 0.8333, 0.8333, 0.1085], ["Si", 0.6667, 1.0, 0.1085], ["Si", 0.8333, 0.3333, 0.1085], ["Si", 0.0, 0.6667, 0.1085], ["Si", 0.0, 0.1667, 0.1085], ["C", 0.1667, 0.6667, 0.1221], ["C", 0.3333, 0.0, 0.1221], ["C", 0.1667, 0.1667, 0.1221], ["C", 0.3333, 0.5, 0.1221], ["C", 0.5, 0.8333, 0.1221], ["C", 0.5, 0.3333, 0.1221], ["C", 0.6667, 0.6667, 0.1221], ["C", 0.8333, 0.0, 0.1221], ["C", 0.6667, 0.1667, 0.1221], ["C", 0.8333, 0.5, 0.1221], ["C", 0.0, 0.8333, 0.1221], ["C", 0.0, 0.3333, 0.1221], ["Si", 0.1667, 0.6667, 0.1627], ["Si", 0.3333, 0.0, 0.1627], ["Si", 0.1667, 0.1667, 0.1627], ["Si", 0.3333, 0.5, 0.1627], ["Si", 0.5, 0.8333, 0.1627], ["Si", 0.5, 0.3333, 0.1627], ["Si", 0.6667, 0.6667, 0.1627], ["Si", 0.8333, 0.0, 0.1627], ["Si", 0.6667, 0.1667, 0.1627], ["Si", 0.8333, 0.5, 0.1627], ["Si", 0.0, 0.8333, 0.1627], ["Si", 0.0, 0.3333, 0.1627], ["C", 1.0, 0.5, 0.1762], ["C", 0.1667, 0.8333, 0.1762], ["C", 0.0, 0.0, 0.1762], ["C", 0.1667, 0.3333, 0.1762], ["C", 0.3333, 0.6667, 0.1762], ["C", 0.3333, 0.1667, 0.1762], ["C", 0.5, 0.5, 0.1762], ["C", 0.6667, 0.8333, 0.1762], ["C", 0.5, 1.0, 0.1762], ["C", 0.6667, 0.3333, 0.1762], ["C", 0.8333, 0.6667, 0.1762], ["C", 0.8333, 0.1667, 0.1762], ["Si", 1.0, 0.5, 0.217], ["Si", 0.1667, 0.8333, 0.217], ["Si", 0.0, 0.0, 0.217], ["Si", 0.1667, 0.3333, 0.217], ["Si", 0.3333, 0.6667, 0.217], ["Si", 0.3333, 0.1667, 0.217], ["Si", 0.5, 0.5, 0.217], ["Si", 0.6667, 0.8333, 0.217], ["Si", 0.5, 1.0, 0.217], ["Si", 0.6667, 0.3333, 0.217], ["Si", 0.8333, 0.6667, 0.217], ["Si", 0.8333, 0.1667, 0.217], ["C", 0.1667, 0.6667, 0.2305], ["C", 0.3333, 0.0, 0.2305], ["C", 0.1667, 0.1667, 0.2305], ["C", 0.3333, 0.5, 0.2305], ["C", 0.5, 0.8333, 0.2305], ["C", 0.5, 0.3333, 0.2305], ["C", 0.6667, 0.6667, 0.2305], ["C", 0.8333, 0.0, 0.2305], ["C", 0.6667, 0.1667, 0.2305], ["C", 0.8333, 0.5, 0.2305], ["C", 0.0, 0.8333, 0.2305], ["C", 0.0, 0.3333, 0.2305], ["H", 0.1667, 0.6667, 0.2536], ["H", 0.3333, 0.0, 0.2536], ["H", 0.1667, 0.1667, 0.2536], ["H", 0.3333, 0.5, 0.2536], ["H", 0.5, 0.8333, 0.2536], ["H", 0.5, 0.3333, 0.2536], ["H", 0.6667, 0.6667, 0.2536], ["H", 0.8333, 0.0, 0.2536], ["H", 0.6667, 0.1667, 0.2536], ["H", 0.8333, 0.5, 0.2536], ["H", 0.0, 0.8333, 0.2536], ["H", 0.0, 0.3333, 0.2536], ["Nd", 0.7739, 0.6037, 0.7276], ["O", 0.1774, 0.54, 0.853], ["O", 0.9608, 0.3303, 0.8124], ["Nd", 0.0467, 0.0322, 0.8665], ["O", 0.5947, 0.6609, 0.8497], ["O", 0.677, 0.839, 0.9624], ["Nd", 0.3861, 0.0637, 0.6594], ["O", 0.9901, 0.8089, 0.742], ["Nd", 0.676, 0.1736, 0.729], ["Nd", 0.8341, 0.0533, 0.9352], ["O", 0.9975, 0.0037, 0.6275], ["O", 0.1705, 0.8367, 0.9654], ["O", 0.089, 0.0265, 0.6884], ["O", 0.2422, 0.7831, 0.8125], ["Nd", 0.0006, 0.8038, 0.9301], ["O", 0.8231, 0.6584, 0.964], ["Nd", 0.2874, 0.2173, 0.7901], ["O", 0.2963, 0.642, 0.7494], ["Nd", 0.5437, 0.209, 0.8679], ["Nd", 0.1774, 0.5424, 0.7968], ["Nd", 0.629, 0.8832, 0.8669], ["O", 0.5417, 0.5814, 0.7456], ["O", 0.1555, 0.7094, 0.9114], ["O", 0.0187, 0.8022, 0.8514], ["Nd", 0.0336, 0.8103, 0.7961], ["O", 0.7765, 0.6251, 0.8061], ["O", 0.8292, 0.8787, 0.8988], ["O", 0.4717, 0.1864, 0.8203], ["Nd", 0.7808, 0.397, 0.7955], ["La", 0.7815, 0.6156, 0.8599], ["O", 0.5056, 0.9942, 0.6266], ["O", 0.6643, 0.8212, 0.6252], ["O", 0.9059, 0.5814, 0.6879], ["Nd", 0.9758, 0.8081, 0.662], ["O", 0.4757, 0.9556, 0.7408], ["O", 0.4712, 0.3578, 0.8905], ["O", 0.3835, 0.3821, 0.6807], ["O", 0.4543, 0.9575, 0.8776], ["Nd", 0.6193, 0.6395, 0.9309], ["O", 0.8377, 0.1791, 0.6271], ["O", 0.7341, 0.7382, 0.6889], ["O", 0.6379, 0.3251, 0.9664], ["O", 0.6227, 0.1583, 0.679], ["Nd", 0.851, 0.0754, 0.8003], ["O", 0.1316, 0.2742, 0.89], ["Nd", 0.696, 0.9916, 0.6584], ["Nd", 0.2859, 0.2481, 0.9298], ["O", 0.2074, 0.0219, 0.9046], ["O", 0.7659, 0.2038, 0.902], ["La", 0.9473, 0.3229, 0.8633], ["O", 0.6027, 0.8908, 0.8168], ["O", 0.1745, 0.8371, 0.6278], ["Nd", 0.591, 0.6688, 0.796], ["O", 0.0018, 0.0038, 0.9614], ["Nd", 0.9746, 0.0157, 0.7302], ["Nd", 0.2197, 0.7729, 0.8633], ["Nd", 0.2047, 0.538, 0.9317], ["O", 0.1821, 0.3703, 0.6226], ["O", 0.4371, 0.6895, 0.6851], ["O", 0.647, 0.3311, 0.6256], ["O", 0.4737, 0.477, 0.9636], ["O", 0.77, 0.881, 0.7651], ["O", 0.0012, 0.5877, 0.7776], ["O", 0.7765, 0.0329, 0.7083], ["O", 0.0127, 0.5119, 0.9641], ["O", 0.7676, 0.391, 0.85], ["Nd", 0.8233, 0.3832, 0.6582], ["O", 0.7985, 0.586, 0.9085], ["O", 0.1634, 0.3346, 0.9626], ["O", 0.1487, 0.2385, 0.7525], ["O", 0.8106, 0.6517, 0.6267], ["O", 0.321, 0.1773, 0.6259], ["O", 0.2562, 0.9959, 0.7717], ["Nd", 0.5718, 0.7983, 0.7266], ["O", 0.2383, 0.8468, 0.6858], ["O", 0.114, 0.4112, 0.6864], ["O", 0.3543, 0.4575, 0.8101], ["Nd", 0.4584, 0.9858, 0.7938], ["O", 0.3386, 0.1392, 0.9645], ["Nd", 0.358, 0.4718, 0.8629], ["Nd", 0.5448, 0.5897, 0.6548], ["Nd", 0.2099, 0.6356, 0.6605], ["O", 0.8569, 0.0753, 0.8514], ["O", 0.4293, 0.6401, 0.9021], ["Nd", 0.3664, 0.9391, 0.9343], ["O", 0.705, 0.1544, 0.7794], ["O", 0.5333, 0.0104, 0.9663], ["O", 0.3631, 0.6641, 0.6245], ["O", 0.0064, 0.5104, 0.6255], ["O", 0.69, 0.3788, 0.7475], ["O", 0.346, 0.6922, 0.9645], ["La", 0.29, 0.4471, 0.7218], ["Nd", 0.1477, 0.2298, 0.6594], ["O", 0.8369, 0.2089, 0.9663], ["Nd", 0.8034, 0.3952, 0.9353], ["Nd", 0.2138, 0.807, 0.7341], ["O", 0.0797, 0.0632, 0.815]]}, "structure_after_r2scan": {"lattice_angstrom": [[9.228, 5.328, 0.0], [-9.228, 5.328, 0.0], [0.0, 0.0, 46.423]], "sites_fractional": [["Si", 0.0016, 0.5012, 0.5918], ["Si", 0.1678, 0.8328, 0.5926], ["Si", 0.9987, 0.9992, 0.5938], ["Si", 0.1651, 0.3358, 0.59], ["Si", 0.34, 0.6678, 0.5903], ["Si", 0.3283, 0.1646, 0.592], ["Si", 0.4972, 0.498, 0.5812], ["Si", 0.6658, 0.8325, 0.5909], ["Si", 0.5009, 0.9979, 0.5913], ["Si", 0.6639, 0.3337, 0.5908], ["Si", 0.8303, 0.6632, 0.5925], ["Si", 0.8325, 0.1677, 0.5925], ["C", 0.1694, 0.6671, 0.5781], ["C", 0.3335, 0.0002, 0.5782], ["C", 0.1641, 0.1661, 0.5779], ["C", 0.3318, 0.4994, 0.5752], ["C", 0.5022, 0.8344, 0.5765], ["C", 0.4961, 0.3298, 0.5767], ["C", 0.6665, 0.6659, 0.5768], ["C", 0.8333, 0.0003, 0.5785], ["C", 0.6659, 0.167, 0.5778], ["C", 0.8331, 0.4998, 0.5778], ["C", 0.9986, 0.8318, 0.579], ["C", 0.9975, 0.3333, 0.5774], ["Si", 0.1671, 0.6672, 0.5369], ["Si", 0.3328, 0.9995, 0.537], ["Si", 0.1652, 0.1654, 0.5369], ["Si", 0.3323, 0.4998, 0.5347], ["Si", 0.5005, 0.8343, 0.5362], ["Si", 0.4989, 0.3316, 0.5352], ["Si", 0.6675, 0.6673, 0.5353], ["Si", 0.8336, 0.0008, 0.5372], ["Si", 0.6671, 0.1666, 0.5368], ["Si", 0.8343, 0.5001, 0.5368], ["Si", 0.0001, 0.8329, 0.5374], ["Si", 0.9986, 0.3326, 0.5367], ["C", 0.1667, 0.5, 0.5226], ["C", 0.3333, 0.8333, 0.5226], ["C", 0.1667, 1.0, 0.5226], ["C", 0.3333, 0.3333, 0.5226], ["C", 0.5, 0.6667, 0.5226], ["C", 0.5, 0.1667, 0.5226], ["C", 0.6667, 0.5, 0.5226], ["C", 0.8333, 0.8333, 0.5226], ["C", 0.6667, 1.0, 0.5226], ["C", 0.8333, 0.3333, 0.5226], ["C", 0.0, 0.6667, 0.5226], ["C", 0.0, 0.1667, 0.5226], ["Si", 0.1667, 0.5, 0.4818], ["Si", 0.3333, 0.8333, 0.4818], ["Si", 0.1667, 1.0, 0.4818], ["Si", 0.3333, 0.3333, 0.4818], ["Si", 0.5, 0.6667, 0.4818], ["Si", 0.5, 0.1667, 0.4818], ["Si", 0.6667, 0.5, 0.4818], ["Si", 0.8333, 0.8333, 0.4818], ["Si", 0.6667, 1.0, 0.4818], ["Si", 0.8333, 0.3333, 0.4818], ["Si", 0.0, 0.6667, 0.4818], ["Si", 0.0, 0.1667, 0.4818], ["C", 0.1667, 0.6667, 0.4683], ["C", 0.3333, 0.0, 0.4683], ["C", 0.1667, 0.1667, 0.4683], ["C", 0.3333, 0.5, 0.4683], ["C", 0.5, 0.8333, 0.4683], ["C", 0.5, 0.3333, 0.4683], ["C", 0.6667, 0.6667, 0.4683], ["C", 0.8333, 0.0, 0.4683], ["C", 0.6667, 0.1667, 0.4683], ["C", 0.8333, 0.5, 0.4683], ["C", 0.0, 0.8333, 0.4683], ["C", 0.0, 0.3333, 0.4683], ["Si", 0.1667, 0.6667, 0.4276], ["Si", 0.3333, 0.0, 0.4276], ["Si", 0.1667, 0.1667, 0.4276], ["Si", 0.3333, 0.5, 0.4276], ["Si", 0.5, 0.8333, 0.4276], ["Si", 0.5, 0.3333, 0.4276], ["Si", 0.6667, 0.6667, 0.4276], ["Si", 0.8333, 0.0, 0.4276], ["Si", 0.6667, 0.1667, 0.4276], ["Si", 0.8333, 0.5, 0.4276], ["Si", 0.0, 0.8333, 0.4276], ["Si", 0.0, 0.3333, 0.4276], ["C", 1.0, 0.5, 0.4142], ["C", 0.1667, 0.8333, 0.4142], ["C", 0.0, 0.0, 0.4142], ["C", 0.1667, 0.3333, 0.4142], ["C", 0.3333, 0.6667, 0.4142], ["C", 0.3333, 0.1667, 0.4142], ["C", 0.5, 0.5, 0.4142], ["C", 0.6667, 0.8333, 0.4142], ["C", 0.5, 1.0, 0.4142], ["C", 0.6667, 0.3333, 0.4142], ["C", 0.8333, 0.6667, 0.4142], ["C", 0.8333, 0.1667, 0.4142], ["Si", 1.0, 0.5, 0.3734], ["Si", 0.1667, 0.8333, 0.3734], ["Si", 0.0, 0.0, 0.3734], ["Si", 0.1667, 0.3333, 0.3734], ["Si", 0.3333, 0.6667, 0.3734], ["Si", 0.3333, 0.1667, 0.3734], ["Si", 0.5, 0.5, 0.3734], ["Si", 0.6667, 0.8333, 0.3734], ["Si", 0.5, 1.0, 0.3734], ["Si", 0.6667, 0.3333, 0.3734], ["Si", 0.8333, 0.6667, 0.3734], ["Si", 0.8333, 0.1667, 0.3734], ["C", 0.1667, 0.6667, 0.3598], ["C", 0.3333, 0.0, 0.3598], ["C", 0.1667, 0.1667, 0.3598], ["C", 0.3333, 0.5, 0.3598], ["C", 0.5, 0.8333, 0.3598], ["C", 0.5, 0.3333, 0.3598], ["C", 0.6667, 0.6667, 0.3598], ["C", 0.8333, 0.0, 0.3598], ["C", 0.6667, 0.1667, 0.3598], ["C", 0.8333, 0.5, 0.3598], ["C", 0.0, 0.8333, 0.3598], ["C", 0.0, 0.3333, 0.3598], ["H", 0.1667, 0.6667, 0.3367], ["H", 0.3333, 0.0, 0.3367], ["H", 0.1667, 0.1667, 0.3367], ["H", 0.3333, 0.5, 0.3367], ["H", 0.5, 0.8333, 0.3367], ["H", 0.5, 0.3333, 0.3367], ["H", 0.6667, 0.6667, 0.3367], ["H", 0.8333, 0.0, 0.3367], ["H", 0.6667, 0.1667, 0.3367], ["H", 0.8333, 0.5, 0.3367], ["H", 0.0, 0.8333, 0.3367], ["H", 0.0, 0.3333, 0.3367], ["Si", 0.0037, 0.5019, 0.9994], ["Si", 0.1658, 0.8328, 0.0008], ["Si", 0.0006, 0.0, 0.9969], ["Si", 0.1663, 0.3319, 0.9979], ["Si", 0.3365, 0.6749, 0.0004], ["Si", 0.3362, 0.1593, 0.9989], ["Si", 0.4916, 0.4927, 0.999], ["Si", 0.6643, 0.8279, 0.9986], ["Si", 0.5103, 0.0027, 0.0002], ["Si", 0.6621, 0.3334, 0.0004], ["Si", 0.8307, 0.6645, 0.9996], ["Si", 0.8351, 0.1746, 0.0005], ["C", 0.1669, 0.6676, 0.0138], ["C", 0.3369, 0.9966, 0.0134], ["C", 0.1683, 0.1651, 0.0112], ["C", 0.3304, 0.5014, 0.0123], ["C", 0.5046, 0.8345, 0.0138], ["C", 0.4954, 0.3303, 0.0136], ["C", 0.6625, 0.6616, 0.0126], ["C", 0.8329, 0.0006, 0.0111], ["C", 0.6687, 0.1706, 0.0143], ["C", 0.8344, 0.4998, 0.0128], ["C", 0.9981, 0.834, 0.0126], ["C", 0.004, 0.3356, 0.0133], ["Si", 0.1665, 0.6665, 0.0543], ["Si", 0.3343, 0.9995, 0.0541], ["Si", 0.1668, 0.1662, 0.0532], ["Si", 0.3324, 0.5, 0.0536], ["Si", 0.501, 0.8334, 0.0543], ["Si", 0.4988, 0.3326, 0.0541], ["Si", 0.6654, 0.6655, 0.0537], ["Si", 0.8332, 0.9997, 0.0532], ["Si", 0.6669, 0.1674, 0.0545], ["Si", 0.8337, 0.4999, 0.0538], ["Si", 0.9994, 0.8338, 0.0537], ["Si", 0.0012, 0.3341, 0.054], ["C", 0.1667, 0.5, 0.0677], ["C", 0.3333, 0.8333, 0.0677], ["C", 0.1667, 1.0, 0.0677], ["C", 0.3333, 0.3333, 0.0677], ["C", 0.5, 0.6667, 0.0677], ["C", 0.5, 0.1667, 0.0677], ["C", 0.6667, 0.5, 0.0677], ["C", 0.8333, 0.8333, 0.0677], ["C", 0.6667, 1.0, 0.0677], ["C", 0.8333, 0.3333, 0.0677], ["C", 0.0, 0.6667, 0.0677], ["C", 0.0, 0.1667, 0.0677], ["Si", 0.1667, 0.5, 0.1085], ["Si", 0.3333, 0.8333, 0.1085], ["Si", 0.1667, 1.0, 0.1085], ["Si", 0.3333, 0.3333, 0.1085], ["Si", 0.5, 0.6667, 0.1085], ["Si", 0.5, 0.1667, 0.1085], ["Si", 0.6667, 0.5, 0.1085], ["Si", 0.8333, 0.8333, 0.1085], ["Si", 0.6667, 1.0, 0.1085], ["Si", 0.8333, 0.3333, 0.1085], ["Si", 0.0, 0.6667, 0.1085], ["Si", 0.0, 0.1667, 0.1085], ["C", 0.1667, 0.6667, 0.1221], ["C", 0.3333, 0.0, 0.1221], ["C", 0.1667, 0.1667, 0.1221], ["C", 0.3333, 0.5, 0.1221], ["C", 0.5, 0.8333, 0.1221], ["C", 0.5, 0.3333, 0.1221], ["C", 0.6667, 0.6667, 0.1221], ["C", 0.8333, 0.0, 0.1221], ["C", 0.6667, 0.1667, 0.1221], ["C", 0.8333, 0.5, 0.1221], ["C", 0.0, 0.8333, 0.1221], ["C", 0.0, 0.3333, 0.1221], ["Si", 0.1667, 0.6667, 0.1627], ["Si", 0.3333, 0.0, 0.1627], ["Si", 0.1667, 0.1667, 0.1627], ["Si", 0.3333, 0.5, 0.1627], ["Si", 0.5, 0.8333, 0.1627], ["Si", 0.5, 0.3333, 0.1627], ["Si", 0.6667, 0.6667, 0.1627], ["Si", 0.8333, 0.0, 0.1627], ["Si", 0.6667, 0.1667, 0.1627], ["Si", 0.8333, 0.5, 0.1627], ["Si", 0.0, 0.8333, 0.1627], ["Si", 0.0, 0.3333, 0.1627], ["C", 1.0, 0.5, 0.1762], ["C", 0.1667, 0.8333, 0.1762], ["C", 0.0, 0.0, 0.1762], ["C", 0.1667, 0.3333, 0.1762], ["C", 0.3333, 0.6667, 0.1762], ["C", 0.3333, 0.1667, 0.1762], ["C", 0.5, 0.5, 0.1762], ["C", 0.6667, 0.8333, 0.1762], ["C", 0.5, 1.0, 0.1762], ["C", 0.6667, 0.3333, 0.1762], ["C", 0.8333, 0.6667, 0.1762], ["C", 0.8333, 0.1667, 0.1762], ["Si", 1.0, 0.5, 0.217], ["Si", 0.1667, 0.8333, 0.217], ["Si", 0.0, 0.0, 0.217], ["Si", 0.1667, 0.3333, 0.217], ["Si", 0.3333, 0.6667, 0.217], ["Si", 0.3333, 0.1667, 0.217], ["Si", 0.5, 0.5, 0.217], ["Si", 0.6667, 0.8333, 0.217], ["Si", 0.5, 1.0, 0.217], ["Si", 0.6667, 0.3333, 0.217], ["Si", 0.8333, 0.6667, 0.217], ["Si", 0.8333, 0.1667, 0.217], ["C", 0.1667, 0.6667, 0.2305], ["C", 0.3333, 0.0, 0.2305], ["C", 0.1667, 0.1667, 0.2305], ["C", 0.3333, 0.5, 0.2305], ["C", 0.5, 0.8333, 0.2305], ["C", 0.5, 0.3333, 0.2305], ["C", 0.6667, 0.6667, 0.2305], ["C", 0.8333, 0.0, 0.2305], ["C", 0.6667, 0.1667, 0.2305], ["C", 0.8333, 0.5, 0.2305], ["C", 0.0, 0.8333, 0.2305], ["C", 0.0, 0.3333, 0.2305], ["H", 0.1667, 0.6667, 0.2536], ["H", 0.3333, 0.0, 0.2536], ["H", 0.1667, 0.1667, 0.2536], ["H", 0.3333, 0.5, 0.2536], ["H", 0.5, 0.8333, 0.2536], ["H", 0.5, 0.3333, 0.2536], ["H", 0.6667, 0.6667, 0.2536], ["H", 0.8333, 0.0, 0.2536], ["H", 0.6667, 0.1667, 0.2536], ["H", 0.8333, 0.5, 0.2536], ["H", 0.0, 0.8333, 0.2536], ["H", 0.0, 0.3333, 0.2536], ["Nd", 0.7837, 0.5851, 0.7282], ["O", 0.1834, 0.5193, 0.8542], ["O", 0.9724, 0.3065, 0.811], ["Nd", 0.0334, 0.999, 0.8673], ["O", 0.5975, 0.6305, 0.8499], ["O", 0.6634, 0.816, 0.9625], ["Nd", 0.3679, 0.0232, 0.6594], ["O", 0.9973, 0.7858, 0.7426], ["Nd", 0.6662, 0.1442, 0.7296], ["Nd", 0.8106, 0.0201, 0.9371], ["O", 0.0035, 0.0018, 0.629], ["O", 0.162, 0.8325, 0.9655], ["O", 0.1125, 0.0147, 0.6873], ["O", 0.2474, 0.7578, 0.8138], ["Nd", 0.9964, 0.7791, 0.9297], ["O", 0.8234, 0.6626, 0.9642], ["Nd", 0.2717, 0.1762, 0.7928], ["O", 0.3036, 0.6142, 0.7507], ["Nd", 0.5408, 0.181, 0.8676], ["Nd", 0.1882, 0.5237, 0.7985], ["Nd", 0.6254, 0.8492, 0.8662], ["O", 0.5565, 0.5665, 0.7458], ["O", 0.1596, 0.6964, 0.9122], ["O", 0.0221, 0.7738, 0.8526], ["Nd", 0.041, 0.7837, 0.7968], ["O", 0.7829, 0.5977, 0.8055], ["O", 0.8209, 0.8528, 0.8998], ["O", 0.4451, 0.1397, 0.8227], ["Nd", 0.8012, 0.378, 0.7937], ["La", 0.7834, 0.5825, 0.8592], ["O", 0.5045, 0.9885, 0.6267], ["O", 0.6644, 0.817, 0.6257], ["O", 0.8844, 0.5549, 0.6862], ["Nd", 0.9858, 0.7899, 0.6624], ["O", 0.4731, 0.9273, 0.7427], ["O", 0.4545, 0.3154, 0.89], ["O", 0.4095, 0.395, 0.6804], ["O", 0.4565, 0.9322, 0.8793], ["Nd", 0.627, 0.6148, 0.9315], ["O", 0.8271, 0.1712, 0.6283], ["O", 0.7576, 0.7411, 0.6925], ["O", 0.6473, 0.3336, 0.9656], ["O", 0.6074, 0.1375, 0.6805], ["Nd", 0.8412, 0.0438, 0.8005], ["O", 0.1331, 0.2425, 0.8855], ["Nd", 0.6824, 0.9769, 0.6598], ["Nd", 0.2654, 0.2217, 0.929], ["O", 0.1878, 0.9962, 0.9065], ["O", 0.7771, 0.1869, 0.9025], ["La", 0.9493, 0.293, 0.8624], ["O", 0.5971, 0.8552, 0.8162], ["O", 0.1749, 0.8347, 0.6281], ["Nd", 0.5976, 0.6409, 0.7959], ["O", 0.997, 0.9995, 0.9605], ["Nd", 0.9779, 0.987, 0.7282], ["Nd", 0.2235, 0.7497, 0.8642], ["Nd", 0.2236, 0.539, 0.9341], ["O", 0.1776, 0.3633, 0.6242], ["O", 0.4862, 0.7337, 0.6816], ["O", 0.6466, 0.3384, 0.6253], ["O", 0.4687, 0.475, 0.9637], ["O", 0.7776, 0.8619, 0.7656], ["O", 0.0176, 0.5693, 0.7776], ["O", 0.7785, 0.021, 0.7101], ["O", 0.0145, 0.5064, 0.9637], ["O", 0.7616, 0.3552, 0.848], ["Nd", 0.8053, 0.3587, 0.6568], ["O", 0.7998, 0.5568, 0.9087], ["O", 0.1666, 0.3307, 0.9618], ["O", 0.1544, 0.1972, 0.7518], ["O", 0.8092, 0.6556, 0.6275], ["O", 0.3271, 0.1674, 0.6273], ["O", 0.2566, 0.9644, 0.7729], ["Nd", 0.584, 0.7844, 0.7276], ["O", 0.2213, 0.8008, 0.6861], ["O", 0.1423, 0.3948, 0.6882], ["O", 0.3584, 0.43, 0.8098], ["Nd", 0.4569, 0.9613, 0.7945], ["O", 0.3408, 0.1356, 0.9638], ["Nd", 0.3595, 0.4447, 0.8632], ["Nd", 0.5812, 0.6073, 0.6578], ["Nd", 0.2104, 0.6002, 0.6602], ["O", 0.846, 0.0411, 0.8512], ["O", 0.4302, 0.605, 0.9027], ["Nd", 0.3538, 0.927, 0.9358], ["O", 0.7003, 0.1305, 0.781], ["O", 0.5359, 0.0084, 0.9653], ["O", 0.3635, 0.6583, 0.6244], ["O", 0.004, 0.5061, 0.6274], ["O", 0.7133, 0.3623, 0.7472], ["O", 0.344, 0.7031, 0.9651], ["La", 0.3036, 0.4167, 0.7245], ["Nd", 0.1771, 0.2235, 0.6588], ["O", 0.8414, 0.1982, 0.9655], ["Nd", 0.8127, 0.3702, 0.9359], ["Nd", 0.2178, 0.7757, 0.7354], ["O", 0.066, 0.0252, 0.8158]]}, "definitions": "The barrier for holes is the channel's valence edge less the insulator's, and that for electrons is the insulator's conduction edge less the channel's. By our own rule, the glass's valence edge passes over one filled level for every 20 anions, which in oxides usually puts it 0.2 to 0.7 eV under the highest, and with nitrogen can put it further. Its conduction edge passes over up to as many empty levels that are spread over fewer than ten atoms.", "notes_on_the_results": {"caveats": ["Half or more of this design's stacks partly crystallised, so its mean barriers aren't those of a wholly amorphous insulator."]}, "run_times": ["r²SCAN and HSE06 on the channel's crystal in our DFT code (8 atoms): 8 s on 16 vCPUs (Intel Xeon).", "melt, quench and vibrations of the glass with PET-MAD, 6 runs (95 atoms): 1,257 to 1,837 s each on 4 vCPUs (AMD EPYC).", "r²SCAN relaxation of the glass in our DFT code, 6 runs (95 atoms): 198 to 1,116 s each on 16 vCPUs (Intel Xeon).", "levels of the glass in our DFT code, once with HSE06 and twice with dielectric-dependent PBE0, 6 runs (95 atoms): 333 to 996 s each on 16 vCPUs (AMD EPYC, Intel Xeon).", "melt and quench of the insulator on the channel with PET-MAD, 10 runs (265 atoms): 1,030 to 1,501 s each on 16 vCPUs (AMD EPYC).", "r²SCAN relaxation of the stack in our DFT code, 10 runs (361 atoms): 321 to 881 s each on 16 vCPUs (Intel Xeon)."]}